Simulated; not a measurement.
{"formula": "Sr2BN2F", "space_group": "Pnma", "property": "point defect", "of": {"defect": "Co on Sr's site", "site": ["Sr", "4c", 0.1767, 0.25, 0.5201]}, "method": {"name": "r²SCAN supercell at one k-point, searched from several starting structures in PBEsol, corrected for its size, and set against HSE06's band edges", "program": "VASP 6.6.1, with our DFT code for the band edges and the permittivity, and pydefect 0.10.1 for the correction", "known_error": "Twenty-nine levels of Ti to Cu, nearly all in tetrahedral semiconductors, were 0.2 eV from measured ones on average, but both in gaps of over 3.5 eV were 0.8 too high; formation energies were 0.5 eV off for Schottky and Frenkel pairs, nearly all in halides, and a like calculation of neutral oxygen vacancies was 0.8 eV off."}, "notes": ["Only the nearest neighbours are listed, so longer bonds may be left out.", "The remaining notes are on the crystal's structure and ground state.", "The gap in r²SCAN is typically 20 to 30% too narrow, by our tests."], "caution": "Some of these results are doubtful; see the notes after them.", "values": {"stable_charges": null, "transition_levels": null, "formation_energy_with_fermi_level_at_valence_band_top_eV": null, "formation_energy_with_fermi_level_in_mid_gap_eV": null}, "structure": {"cell": {"a": 9.865, "b": 3.908, "c": 10.197}, "sites": [["Sr", "4c", 0.0262, 0.25, 0.1616], ["Sr", "4c", 0.1767, 0.25, 0.5201], ["B", "4c", 0.2289, 0.25, 0.8276], ["N", "4c", 0.1472, 0.25, 0.9337], ["N", "4c", 0.3173, 0.25, 0.7293], ["F", "4c", 0.4538, 0.25, 0.1005]], "relaxed_in": "r²SCAN", "starting_structure": "a measured one from the Crystallography Open Database"}, "ground_state": {"method": "r²SCAN", "program": "our DFT code", "energy_above_hull_meV_per_atom": 0, "magnetic_order": "none"}, "notes_on_the_results": {"notes": ["Charges from +3 to −3 were calculated, in a supercell of 72 atoms whose images lie 9.9 Å apart. There, at one mean-value k-point, away from Γ, VASP relaxed 38 defect structures with PBEsol, and then, with r²SCAN, the best at each charge that the defect held. A relaxation stops, often at its first step in the second functional, once it is predicted to gain under 4 meV more in the first or 8 meV in the second, and that gain is counted. One that runs out of steps may have up to 50 meV left. The size correction (after Kumagai and Oba) uses a static permittivity of 9.4 to 10.4 by axis. Of two sites it is on the one that is lowest at a charge of +1, by 0.42 eV in PBEsol. Its other charges were started only there, and on another site its levels may differ.", "The band edges are HSE06's, by our DFT code, 3.7 eV apart. Aligned by the mean electrostatic potential, HSE06's valence-band top lies 0.49 eV below r²SCAN's, and its conduction-band bottom 0.20 eV above r²SCAN's, whose gap is 3.05 eV with the supercell's settings. Unless it is said below, a deep level stays put while those edges move, so its depth changes by that edge's shift.", "The defect's levels aren't settled, since at a charge of +3, 0, −2 and −3 a run didn't finish or didn't settle.", "The study goes on without counting those runs of the defect, so none of the numbers below is settled. That leaves no calculated state at a charge of +3, though one there may be stable. It may lie far lower, so any formation energy below may be far too high, and any charge beyond those that were calculated is a guess. As the Fermi level rises through the gap, the defect's charge goes from +1 to 0, then −1, then −2. (+1/0) lies 0.75 eV above the valence-band top and 2.99 eV below the conduction-band bottom. (0/−1) lies 2.29 eV above the valence-band top and 1.45 eV below the conduction-band bottom. (−1/−2) lies 3.57 eV above the valence-band top and 0.17 eV below the conduction-band bottom.", "At a charge of +1, with four unpaired electrons and 76% of the atoms' spin on one Co, it has 3 N at 1.84 to 1.90 Å and 2 B at 2.66 Å, where Sr had 3 F at 2.48 to 2.52 Å, 3 N at 2.54 to 2.76 Å and 2 B at 2.92 Å (of which 3 F are now 3.22 to 3.71 Å away), and lies 1.0 Å off the site. At a charge of 0, with three unpaired electrons and 88% of the atoms' spin on one Co, it has 3 N at 1.89 to 1.99 Å and 2 B at 2.70 Å, where Sr had 3 F at 2.48 to 2.52 Å, 3 N at 2.54 to 2.76 Å and 2 B at 2.92 Å (of which 3 F are now 3.37 to 3.83 Å away), and lies 1.1 Å off the site. At a charge of −1, with two unpaired electrons and 95% of the atoms' spin on one Co, it has 3 N at 1.98 to 2.10 Å and 2 B at 2.71 Å, where Sr had 3 F at 2.48 to 2.52 Å, 3 N at 2.54 to 2.76 Å and 2 B at 2.92 Å (of which 3 F are now 3.50 to 3.90 Å away), and lies 1.1 Å off the site. At a charge of −2, with one unpaired electron and 89% of the atoms' spin on one Co, it has 2 N at 1.93 Å and 2 B at 2.12 Å, where Sr had 3 F at 2.48 to 2.52 Å, 3 N at 2.54 to 2.76 Å and 2 B at 2.92 Å (of which 1 N is now 3.47 Å away and 3 F are now 3.84 Å away), and lies 1.4 Å off the site, and one N atom has moved 0.7 Å away from the defect's site.", "Formation energy, not settled: 3.34 eV with the Fermi level in mid-gap (2.59 eV at the valence-band top and 1.72 eV at the conduction-band bottom), under the conditions of growth that favour the defect most, with chemical potentials, counted from the elements at 0 K, of 0.00 eV for Co and −1.41 eV for Sr, in equilibrium with elemental Co, N₂ gas at 1000 K and 1 bar, solid SrF₂ from the Materials Project and solid BN from the Materials Project.", "At a charge of −1 the defect can capture a hole from the valence-band top, which frees 2.29 eV. Its luminescence isn't settled, since its levels aren't, so these numbers are only for information. The atoms then move, by 2.4 amu^½ Å in mass-weighted distance, and give 0.74 eV to phonons, so the emission peaks at 1.54 eV. Of that relaxation, 0.34 eV is the correction for the cell's size, mostly for the ions' polarisation beyond it. The motion and its forces are only those within the cell. By the forces that set off that motion, the phonons' mean energy is 71 meV, and so the Huang–Rhys factor is 10. That makes the band 0.54 eV wide at half its height in the cold, and 0.58 eV at 300 K. The two states' parabolas cross 0.80 eV up, which is the classical barrier to capture without light. Any error in HSE06's gap passes into these energies.", "At a charge of +3, +2, 0, −2 and −3 at least one starting structure didn't settle, or rearranged the whole cell, and is left out. Where Co has a partly filled d or f shell, its levels are less sure, since r²SCAN misplaces such a shell. That near the conduction-band bottom, and at so high a charge, (−1/−2) may not lie in the gap at all, given the error of the correction for the cell's size."]}, "run_times": {"this_property": ["Our DFT code, r²SCAN single point (24 atoms, 24 k-points): 14 s on 4 vCPUs (AMD EPYC).", "Our DFT code, HSE06 single point (24 atoms, 12 k-points): 58 s on 16 vCPUs (AMD EPYC).", "Our DFT code, r²SCAN single point with band energies (24 atoms, 48 k-points, bands at 4 k-points): 24 s on 4 vCPUs (AMD EPYC).", "Our DFT code, r²SCAN DFPT Γ-point phonons, permittivity and Born charges with their ground state (24 atoms, 24 k-points, further k-points of its own for the field's response): 51 s on 16 vCPUs (AMD EPYC).", "pydefect, finite-size charge corrections, 30 runs: 2 to 5 s each on 4 vCPUs (AMD EPYC), summing to 80 s.", "Its runs, timed or not, include those on the perfect crystal, and any on an element, but not those behind its hull of competing phases."]}}